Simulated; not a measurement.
{"formula": "Sc3CoPd", "space_group": "Fmmm", "property": "Bader charges", "method": {"name": "r²SCAN, with Bader's analysis of the density", "program": "our DFT code", "known_error": "In our tests on over 100 crystals, our DFT code's and VASP's mean charges of an element differed by 0.01 e in the median, and by about 0.3 e at most, in perchlorates, where our DFT code's match a calculation with all the electrons."}, "notes": ["Sites are numbered by element in the order of the structure's list, and are given only where an element's atoms differ by 0.05 e or more.", "A Bader charge is not an oxidation state: in a salt it's usually smaller, and in an alloy it also counts how the atoms share the space.", "Our own script averages the atoms' charges, and gives any maximum of the density on a bond between two like atoms of a non-metal or metalloid to those atoms.", "Electrons between the atoms, as in an electride, count as an atom's unless the density has a maximum there.", "The remaining notes are on the crystal's structure and ground state.", "r²SCAN puts the magnetic metals Cr, Fe and Co too low in energy beside many of their compounds, so one that has been made can seem unstable, most of all where that element is among its competing phases."], "structure": {"cell": {"a": 5.706, "b": 9.226, "c": 14.011}, "sites": [["Sc", "8i", 0, 0, 0.1884], ["Sc", "16m", 0, 0.1859, 0.3905], ["Co", "8f", 0.25, 0.25, 0.25], ["Pd", "8g", 0.2302, 0, 0]], "relaxed_in": "r²SCAN", "starting_structure": "a calculated one from the Alexandria database"}, "values": {"mean_charges_e": {"Sc": 1.38, "Co": -2.26, "Pd": -1.87}, "charges_of_unlike_sites_e": {"Sc1": 1.46, "Sc2": 1.33}, "mean_basin_volumes_Å3": {"Sc": 12.5, "Co": 25.4, "Pd": 29.3}}, "ground_state": {"method": "r²SCAN", "program": "our DFT code", "energy_above_hull_meV_per_atom": 95, "magnetic_order": "none"}, "run_times": {"this_property": ["Our DFT code, r²SCAN single point with Bader charges (10 atoms, 504 k-points): 55 s on 4 vCPUs (Intel Xeon)."]}}